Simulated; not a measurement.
{"formula": "ScNiRuAl", "space_group": "Pmmm", "property": "Mössbauer parameters", "of": {"nucleus": "99Ru"}, "method": {"name": "r²SCAN", "program": "dft", "known_error": "In our tests its isomer shifts missed 11 measured ones by 0.06 mm/s on average, of a range of 1.9."}, "notes": ["The parameters are for atoms at rest. Velocities are for the γ ray of 89.4 keV. The coupling is eQVzz, for the excited level's tabulated quadrupole moment Q of +231 mb (Stone, IAEA, INDC(NDS)-0833, 2021).", "The isomer shift is against Ru metal, from the density at the nucleus by a straight line that is fitted to the measured shifts of 11 sites. Four of those are complex ions, which we calculated in salts of our own choice. We haven't compared this nucleus's calculated couplings with measured ones."], "values": {"sites": {"Ru": {"isomer_shift_mm_per_s": -0.3, "quadrupole_coupling_mm_per_s": 0.67, "Vzz_1e21_V_per_m2": 8.69, "asymmetry": 0.22, "Vzz_axis": "along c"}}}, "structure": {"cell": {"a": 3.169, "b": 4.23, "c": 4.222}, "sites": [["Sc", "1a", 0, 0, 0], ["Ni", "1f", 0.5, 0.5, 0], ["Ru", "1d", 0.5, 0, 0.5], ["Al", "1g", 0, 0.5, 0.5]], "relaxed_in": "r²SCAN", "starting_structure": "a calculated one from the Alexandria database"}, "ground_state": {"method": "r²SCAN", "program": "dft", "energy_above_hull_meV_per_atom": 8, "magnetic_order": "none"}, "notes_on_the_results": {"notes": ["By Löwdin's projections, Ru's d orbitals hold 7.64 electrons, and dxy + dx²−y² − (dxz + dyz)/2 − dz² is −0.07, with z along the axis of Vzz. These counts move charge from anions to cations, so they compare only between sites with like neighbours, and to about 0.03 electron. A positive imbalance makes Vzz more positive, but uneven p orbitals, which aren't counted, often outweigh it."]}, "run_times": {"this_property": ["r²SCAN single point with electric field gradients, 2 runs (4 atoms): 14 s (6,916 k-points) and 27 s (17,328 k-points) on 16 vCPUs (AMD EPYC).", "r²SCAN single point (4 atoms, 3,630 k-points): 32 s on 4 vCPUs (AMD EPYC).", "Together these used 13 vCPU-minutes."]}}